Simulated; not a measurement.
{"formula": "RhCu8Zn6", "space_group": "R-3", "property": "relaxed structure and formation energy", "method": {"name": "r²SCAN", "program": "dft", "known_error": "On alloys and other crystals with few anions or none in our tests, it missed measured formation enthalpies by 0.05 eV per atom and volumes by 1.5% on average. Its competing phases and elements may have used any of our builds. Put on one zero, their energies agreed within 0.13 meV per atom in nine of ten, but about one magnetic run in fifty ended in another state."}, "notes": ["A learned potential took the relaxation's first steps, and DFT finished it. No distortion of lower symmetry was looked for, except any that an order of spins or orbitals brings, so the crystal may be unstable against one.", "The hull is built from a list of measured and predicted phases of these elements, in the same method. Most of those were relaxed by a learned potential and then loosely by DFT, which in a few left the potential's cell as it was.", "In our tests the cohesive energies of 22 transition metals missed by 0.4 eV per atom on average, and a compound carries its elements' errors in proportion.", "The states at the Fermi level are averaged over about 0.1 eV.", "A label such as Cu1 counts that element's sites, in the structure's order.", "The formation energy is relative to fcc Rh, fcc Cu and hcp Zn.", "Our list of phases has no other structure of this formula, so none was compared."], "structure": {"cell": {"a": 6.45, "c": 16.117}, "sites": [["Rh", "3a", 0, 0, 0], ["Cu", "6c", 0, 0, 0.1591], ["Cu", "18f", 0.0422, 0.2543, 0.5599], ["Zn", "18f", 0.0423, 0.2591, 0.721]], "relaxed_in": "r²SCAN", "before_relaxation": {"source": "a calculated one from the Alexandria database", "space_group": "R-3", "cell": {"a": 6.55, "c": 16.336}, "sites": [["Rh", "3a", 0, 0, 0], ["Cu", "6c", 0, 0, 0.1587], ["Cu", "18f", 0.0422, 0.254, 0.5602], ["Zn", "18f", 0.0427, 0.2591, 0.7212]]}}, "values": {"formation_energy_eV_per_atom": -0.057, "energy_above_hull_meV_per_atom": 106, "cohesive_energy_eV_per_atom": 3.09, "band_gap_eV": 0.0, "states_at_fermi_level_per_eV_per_atom": 0.36, "unenhanced_sommerfeld_coefficient_mJ_per_K2_per_mol_of_atoms": 0.84, "density_g_per_cm3": 8.61, "volume_Å3_per_atom": 12.9, "magnetic_order": "none", "dimensions_of_bonding": 3, "is_polar": false, "nearest_neighbours_Å": {"Cu–Cu": 2.46, "Cu–Zn": 2.48, "Rh–Zn": 2.5}, "neighbours": {"Rh": "6 Zn at 2.50 Å and 8 Cu (2 at 2.56 and 6 at 2.93 Å)", "Cu1": "6 Zn (3 at 2.48 and 3 at 2.89 Å), 6 Cu (3 at 2.51 and 3 at 2.92 Å) and 1 Rh at 2.56 Å", "Cu2": "6 Cu at 2.46 to 2.92 Å, 4 Zn (2 at 2.49, 1 at 2.52 and 1 at 2.60 Å) and 1 Rh at 2.93 Å", "Zn": "6 Cu at 2.48 to 2.89 Å, 1 Rh at 2.50 Å and 5 Zn (2 at 2.69, 1 at 2.92 and 2 at 2.93 Å)"}, "lowest_mixture_of_other_formulas": [{"formula": "Cu3Zn", "space_group": "Pm-3m", "share_of_atoms": 0.505, "formation_energy_eV_per_atom": -0.076, "structure_is_by_analogy": true}, {"formula": "RhCuZn2", "space_group": "P4/mmm", "share_of_atoms": 0.267, "formation_energy_eV_per_atom": -0.36, "structure_is_from": "OQMD"}, {"formula": "Cu5Zn8", "space_group": "I-43m", "share_of_atoms": 0.228, "formation_energy_eV_per_atom": -0.126, "structure_is_from": "the Materials Project"}], "energy_above_that_mixture_meV_per_atom": 106}, "notes_on_the_results": {"notes": ["No lower state came from starting with parallel or opposed spins."]}, "run_times": {"relaxation_and_ground_state": ["The learned potential PET-MAD, first guess at the structure, which DFT may not use (15 atoms): 15 s on 4 vCPUs (AMD EPYC).", "r²SCAN single point, 2 runs (15 atoms): 28 s (6×6×6 k-mesh, light settings) and 33 s (4×4×4 k-mesh, spin-polarised) on 4 vCPUs (Intel Xeon).", "r²SCAN single point, 7 runs: from 10 s (15 atoms, 6×6×6 k-mesh, spin-polarised, light settings) to 2.1 min (30 atoms, 108 k-points, spin-polarised, light settings) on 16 vCPUs, summing to 4.8 min.", "r²SCAN relaxation (15 atoms, 6×6×6 k-mesh, 5 steps): 15 s on 16 vCPUs (Intel Xeon).", "r²SCAN single point with band energies (15 atoms, 6×6×6 k-mesh, bands at 172 k-points): 21 s on 16 vCPUs (Intel Xeon).", "Together these used 91 vCPU-minutes."]}}